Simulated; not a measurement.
{"formula": "C11H14N3O5P", "space_group": "P-1", "property": "band gap", "method": {"name": "HSE06, without phonons or spin–orbit coupling, but for the values that name the coupling", "program": "dft", "known_error": "In our tests on crystals of molecules or rare-gas atoms, HSE06's gap was 2 to 4.6 eV narrower than our G₀W₀'s and 3.8 narrower than one measured band gap, though 0.3 above one edge of absorption."}, "notes": ["Coordinates of k are in the reciprocal axes of the conventional cell."], "values": {"band_gap_eV": 5.14, "gap_type": "indirect", "valence_top_at": "zone-boundary point k = (0, 0.5, 0.5)", "conduction_bottom_at": "zone-boundary point k = (0.5, 0.5, 0.5)", "least_direct_gap_eV": 5.19, "least_direct_gap_at": "zone-boundary point k = (0.5, 0.5, 0.5)", "band_gap_with_spin_orbit_eV": 5.14}, "structure": {"cell": {"a": 8.112, "b": 8.5, "c": 9.865, "alpha": 77.92, "beta": 75.61, "gamma": 81.97}, "sites": [["C", "2i", 0.0137, 0.3111, 0.2372], ["C", "2i", 0.0143, 0.1414, 0.762], ["C", "2i", 0.0265, 0.2961, 0.0975], ["C", "2i", 0.0956, 0.8632, 0.3395], ["C", "2i", 0.1456, 0.3627, 0.2787], ["C", "2i", 0.1761, 0.3326, -0.0032], ["C", "2i", 0.2713, 0.9226, 0.2679], ["C", "2i", 0.2941, 0.3994, 0.1767], ["C", "2i", 0.3099, 0.3843, 0.0362], ["C", "2i", 0.3817, 0.917, 0.3753], ["C", "2i", 0.4177, 0.743, 0.4498], ["H", "2i", 0.0303, 0.9399, 0.4166], ["H", "2i", 0.0309, 0.0226, 0.8277], ["H", "2i", 0.0441, 0.7697, 0.1706], ["H", "2i", 0.0811, 0.7419, 0.9299], ["H", "2i", 0.1396, 0.177, 0.7022], ["H", "2i", 0.1331, 0.3736, 0.3882], ["H", "2i", 0.1877, 0.3231, 0.8869], ["H", "2i", 0.2523, 0.0486, 0.2157], ["H", "2i", 0.3649, 0.1042, 0.4651], ["H", "2i", 0.3984, 0.437, 0.2092], ["H", "2i", 0.3773, 0.3478, 0.4879], ["H", "2i", 0.4262, 0.4117, 0.9572], ["H", "2i", 0.505, 0.9611, 0.317], ["H", "2i", 0.4783, 0.6721, 0.3662], ["P", "2i", 0.2229, 0.6476, 0.534], ["O", "2i", 0.1151, 0.6971, 0.4164], ["O", "2i", 0.1348, 0.7358, 0.6644], ["O", "2i", 0.2421, 0.4695, 0.5763], ["O", "2i", 0.2963, 0.0143, 0.4753], ["O", "2i", 0.4734, 0.2681, 0.456], ["N", "2i", 0.3459, 0.8944, 0.9236], ["N", "2i", 0.3498, 0.8668, 0.0406], ["N", "2i", 0.3674, 0.8222, 0.1626]], "relaxed_in": "r²SCAN+rVV10", "starting_structure": "a measured one from the Crystallography Open Database"}, "ground_state": {"method": "r²SCAN+rVV10", "program": "dft", "energy_above_hull_meV_per_atom": 332, "band_gap_eV": 4.18, "magnetic_order": "none"}, "notes_on_the_results": {"notes": ["Spin–orbit coupling doesn't change the gap in r²SCAN on this structure, and so is taken not to change HSE06's.", "The remaining notes are on the crystal's structure and ground state.", "Its volume ends 5% smaller than in the measured structure from which it began. The calculation leaves out thermal and zero-point expansion."]}, "run_times": {"this_property": ["HSE06 single point with band energies (68 atoms, 12 k-points, bands at 7 k-points): 49 s on 32 vCPUs (Intel Xeon).", "r²SCAN single point, 2 runs (68 atoms): 11 s (18 k-points) and 12 s (60 k-points) on 16 vCPUs.", "r²SCAN single point with band energies, 2 runs (68 atoms, 18 k-points): 23 s (bands at 98 k-points) and 49 s (bands at 60 k-points) on 16 vCPUs.", "r²SCAN+SOC single point with band energies (68 atoms, 18 k-points, with a search for the band edges over many further k-points): 57 s on 16 vCPUs (Intel Xeon).", "Together these used 67 vCPU-minutes.", "Of these, the runs added for a study of the band edges with spin–orbit coupling (methods run: r²SCAN, r²SCAN+SOC) used 41 vCPU-minutes.", "A calculation may also rest on runs that weren't added for it."]}}